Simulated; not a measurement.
{"material": "R-3m PtTe(0001) on Pm-3m Sr₃SnO(110)", "family": "joints between two conductors", "design": {"substrate": "Sr3SnO", "film": "PtTe", "fit": 1}, "method": "One abrupt interface between two stoichiometric slabs in vacuum, at 0 K, with the film strained to the substrate. Indices are on the axes of each space group's standard setting. Each crystal was relaxed beforehand in r²SCAN+rVV10 in VASP. The learned potential PET-MAD ranked its faces and endings, and with D3 chose the arrangement, and but for magnetic metals and some other magnets set the film's thinning and inner displacements and each slab's far face, which DFT holds as they are. r²SCAN+rVV10 in our DFT code (PAW, 480 eV, dipole correction) relaxed up to 6 Å on each side of the interface, and the same atoms of each slab alone, for up to three pairs of endings. The values are those of the pair with the highest work of separation less the cost of its two cuts, which is the potential's less what the bare slabs gain in DFT.", "check_against_measurements": {"summary": "The works were compared with published values for 30 pairs. The 6 pairs of solid elements, whose values rest on estimated surface energies, were 0.27 J/m² off (root mean square), but the 24 of a metal on a carbide, nitride or boride, mostly measured as liquid drops and then raised by 28% (the median by which the solid metals' calculated surface energies exceed their liquids' measured surface tensions), were 1.3 J/m² too high on average, and their differences hardly beat predicting none (1.15 against 1.26 J/m²). The work functions of 41 faces, nearly all of elements, were 0.31 eV off, and 0.11 eV too low on average. Works between other compounds, and the distance, are unchecked. About a fifth of the library was added after this comparison: most of its magnets, ordered alloys and semimetals, every crystal of over 24 atoms, and those with Pr, Nd or a noble gas.", "properties": {"work of separation": {"bar": "missed, with an error in a change of 1.18 J/m², against a bar of 0.45 and 1.44 for predicting no change", "least_change_taken_as_resolved": "1.45 J/m²"}, "contact potential": {"bar": "missed, with an error in a change of 0.41 eV, against a bar of 0.30 and 0.82 for predicting no change", "least_change_taken_as_resolved": "0.45 eV"}}}, "warnings": ["Nothing tests how far the two crystals would react in time, or whether this interface could be grown. Other faces, endings or oxygen contents can give very different values."], "caution": "Some of these results are doubtful; see the notes after them.", "substrate": {"formula": "Sr3SnO", "space_group": "Pm-3m", "lattice_lengths_A": [5.131, 5.131, 5.131], "face": "(110)", "cells_in_the_ending": 1, "outer_planes_before_relaxing": "Sr, SrSnO at 1.8 Å (the cut goes through a plane of Sr₂, and leaves it partly filled, with Sr)", "on_the_relaxed_bare_face": "each element's outermost atom lies at a depth of 0.0 Å for Sr, 1.4 Å for O and 1.6 Å for Sn", "bare_work_function_eV": 1.88}, "film": {"formula": "PtTe", "space_group": "R-3m", "lattice_lengths_A": [3.96, 3.96, 20.328], "face": "(0001)", "cells_in_the_ending": 1, "outer_planes_before_relaxing": "Te, Pt at 1.2 Å, Pt at 2.7 Å", "on_the_relaxed_bare_face": "each element's outermost atom lies at a depth of 0.0 Å for Te and 1.2 Å for Pt", "note": "The lattice lengths are the unstrained crystal's, and the bare levels the strained film's.", "bare_work_function_eV": 4.76}, "fit": "11 cells of PtTe(0001) on 4 of Sr₃SnO(110), with [41-50] along [001], in 148.9 Å² and 168 atoms; the film is strained by +3.1% and −3.3% in the plane and +0.6% along its normal", "values": {"work_of_separation_J_per_m2": 1.0, "shortest_distance_across_A": 3.13, "contact_potential_eV": 2.88}, "standard_errors": {"contact_potential_eV": 0.12}, "definitions": {"work_of_separation_J_per_m2": "The energy to part the interface into two relaxed slabs, with the film still strained.", "shortest_distance_across_A": "The shortest distance between an atom of the substrate and one of the film.", "contact_potential_eV": "The film's work function less the substrate's, on the bare faces that join.", "standard_errors": "Rough allowances for tied endings, a field in a slab, charge in r²SCAN's bands or a semimetal's gap on the k-mesh. They aren't statistical, and leave out the method's own error."}, "search": ["the learned potential PET-MAD, with D3's dispersion, relaxed 32 placings, and has a work of separation of 0.99 J/m² for this one", "Sr₃SnO ends, before relaxing and in one cell of its face, in Sr, SrSnO at 1.8 Å (the cut goes through a plane of Sr₂, and leaves it partly filled, with Sr)", "PtTe ends, before relaxing and in one cell of its face, in Te, Pt at 1.2 Å, Pt at 2.7 Å"], "other_endings": [], "bonding": "shortest distance across 3.13 Å (Te–Sr, the film's atom first); contacts within 1.17 times their covalent radii and 0.7 Å of both atoms' shortest: Te–Sr 12.1 per nm² at 3.13–3.89 Å, Pt–Sr 1.3 per nm² at 3.41–3.63 Å", "structure": {"cell_A": [[10.262, 0.0, 0.0], [0.0, 14.513, 0.0], [0.0, 0.0, 40.32]], "symbols": "Sr Sr Sn O Sr Sr Sr Sn O Sr Sr Sr Sn O Sr Sr Sr Sn O Sr Sr Sr Sn O Sr Sr Sr Sn O Sr Sr Sr Sn O Sr Sr Sr Sn O Sr Sr Sr Sn O Sr Sr Sr Sn O Sr Sr Sr Sn O Sr Sr Sr Sn O Sr Sr Sr Sn O Sr Sr Sr Sn O Sr Sr Sr Sn O Sr Sr Sr Sn O Sr Te Pt Pt Te Te Pt Pt Te Te Pt Pt Te Te Pt Pt Te Te Pt Pt Te Te Pt Pt Te Te Pt Pt Te Te Pt Pt Te Te Pt Pt Te Te Pt Pt Te Te Pt Pt Te Te Pt Pt Te Te Pt Pt Te Te Pt Pt Te Te Pt Pt Te Te Pt Pt Te Te Pt Pt Te Te Pt Pt Te Te Pt Pt Te Te Pt Pt Te Te Pt Pt Te Te Pt Pt Te", "substrate_atoms": 80, "positions_from_the_learned_potential_A": [[2.56, 2.23, 6.65], [10.26, 14.38, 7.99], [10.26, 3.52, 8.19], [2.56, 0.23, 8.07], [2.57, 5.33, 9.67], [2.56, 1.68, 10.07], [10.26, 3.67, 11.72], [10.26, 14.46, 11.71], [2.56, 3.62, 11.72], [2.57, 1.81, 13.52], [2.57, 5.44, 13.52], [0.02, 0.02, 15.33], [0.0, 3.62, 15.29], [2.56, 14.48, 15.23], [2.69, 5.35, 17.11], [2.53, 1.96, 17.58], [9.39, 3.77, 20.07], [0.01, 0.01, 18.73], [3.03, 3.86, 18.98], [2.6, 5.64, 20.49], [2.56, 9.48, 6.65], [10.26, 7.12, 7.99], [10.26, 10.77, 8.19], [2.56, 7.49, 8.07], [2.57, 12.58, 9.67], [2.56, 8.93, 10.07], [10.26, 10.93, 11.72], [10.26, 7.2, 11.71], [2.56, 10.88, 11.72], [2.57, 9.07, 13.52], [2.57, 12.7, 13.52], [0.01, 7.22, 15.36], [0.0, 10.84, 15.34], [2.57, 7.26, 15.28], [2.6, 12.67, 17.07], [2.56, 9.12, 17.4], [0.02, 10.88, 19.35], [0.01, 7.1, 18.8], [2.56, 11.19, 18.99], [2.55, 13.42, 20.53], [7.69, 2.23, 6.65], [5.13, 14.38, 7.99], [5.13, 3.52, 8.19], [7.69, 0.23, 8.07], [7.7, 5.33, 9.67], [7.7, 1.68, 10.07], [5.13, 3.67, 11.72], [5.13, 14.46, 11.71], [7.69, 3.62, 11.72], [7.7, 1.81, 13.52], [7.7, 5.44, 13.52], [5.11, 0.06, 15.33], [5.14, 3.62, 15.26], [7.7, 14.48, 15.28], [7.56, 5.38, 17.27], [7.72, 1.81, 17.22], [5.29, 3.3, 19.72], [5.15, 14.43, 18.73], [7.49, 3.57, 18.83], [7.75, 8.49, 20.54], [7.69, 9.48, 6.65], [5.13, 7.12, 7.99], [5.13, 10.77, 8.19], [7.69, 7.49, 8.07], [7.7, 12.58, 9.67], [7.7, 8.93, 10.07], [5.13, 10.93, 11.72], [5.13, 7.2, 11.71], [7.69, 10.88, 11.72], [7.7, 9.07, 13.52], [7.7, 12.7, 13.52], [5.11, 7.29, 15.29], [5.13, 10.86, 15.29], [7.69, 7.26, 15.26], [7.67, 12.56, 17.25], [7.69, 9.08, 17.12], [5.08, 10.87, 19.5], [5.12, 7.32, 18.76], [7.73, 10.58, 19.04], [7.78, 14.35, 20.71], [4.94, 2.53, 33.67], [4.39, 4.75, 32.43], [2.88, 3.01, 30.94], [2.33, 5.23, 29.68], [4.54, 4.76, 26.92], [3.05, 3.04, 25.64], [5.27, 2.64, 24.18], [4.75, 4.86, 22.92], [7.74, 14.41, 33.67], [7.19, 2.11, 32.43], [5.68, 0.37, 30.94], [5.13, 2.59, 29.68], [7.33, 2.15, 26.91], [5.83, 0.42, 25.65], [8.03, 14.48, 24.15], [7.52, 2.25, 22.9], [1.21, 1.21, 33.67], [0.66, 3.43, 32.43], [9.42, 1.69, 30.94], [8.86, 3.91, 29.68], [0.8, 3.45, 26.89], [9.55, 1.73, 25.62], [1.54, 1.3, 24.18], [1.03, 3.52, 22.91], [6.81, 10.45, 33.67], [6.26, 12.67, 32.43], [4.75, 10.92, 30.94], [4.19, 13.14, 29.68], [6.39, 12.73, 26.96], [4.91, 10.96, 25.74], [7.13, 10.5, 24.27], [6.49, 12.64, 23.01], [0.28, 11.77, 33.67], [9.99, 13.99, 32.43], [8.48, 12.24, 30.94], [7.92, 14.46, 29.68], [10.1, 14.05, 26.94], [8.62, 12.31, 25.68], [0.6, 11.86, 24.25], [0.06, 14.05, 22.96], [4.01, 13.09, 33.67], [3.46, 0.79, 32.43], [1.95, 13.56, 30.94], [1.39, 1.27, 29.68], [3.6, 0.83, 26.93], [2.08, 13.62, 25.69], [4.29, 13.18, 24.25], [3.8, 0.89, 22.95], [5.88, 6.49, 33.67], [5.32, 8.71, 32.43], [3.82, 6.97, 30.94], [3.26, 9.18, 29.68], [5.45, 8.73, 26.98], [3.98, 6.99, 25.69], [6.21, 6.59, 24.2], [5.59, 8.83, 22.98], [9.61, 7.81, 33.67], [9.05, 10.03, 32.43], [7.55, 8.28, 30.94], [6.99, 10.5, 29.68], [9.16, 10.07, 26.94], [7.69, 8.29, 25.7], [9.91, 7.91, 24.23], [9.39, 10.15, 22.96], [3.08, 9.13, 33.67], [2.52, 11.35, 32.43], [1.02, 9.6, 30.94], [0.46, 11.82, 29.68], [2.65, 11.4, 26.97], [1.16, 9.63, 25.73], [3.39, 9.21, 24.3], [2.86, 11.39, 23.03], [8.67, 3.85, 33.67], [8.12, 6.07, 32.43], [6.62, 4.33, 30.94], [6.06, 6.55, 29.68], [8.28, 6.07, 26.94], [6.78, 4.37, 25.64], [9.03, 3.95, 24.16], [8.46, 6.17, 22.92], [2.14, 5.17, 33.67], [1.59, 7.39, 32.43], [0.09, 5.65, 30.94], [9.79, 7.86, 29.68], [1.72, 7.39, 26.96], [0.25, 5.68, 25.65], [2.48, 5.29, 24.17], [1.89, 7.56, 23.02]], "relaxed_positions_A": [[2.56, 2.23, 6.65], [10.26, 14.38, 7.99], [10.26, 3.52, 8.19], [2.56, 0.23, 8.07], [2.57, 5.33, 9.67], [2.56, 1.68, 10.07], [10.26, 3.67, 11.72], [10.26, 14.46, 11.71], [2.56, 3.62, 11.72], [2.57, 1.81, 13.52], [2.57, 5.44, 13.52], [0.01, -0.0, 15.31], [0.0, 3.63, 15.26], [2.57, 14.48, 15.23], [2.71, 5.34, 17.1], [2.53, 1.95, 17.53], [9.31, 3.79, 20.14], [-0.01, -0.04, 18.67], [3.07, 3.84, 18.94], [2.59, 5.6, 20.49], [2.56, 9.48, 6.65], [10.26, 7.12, 7.99], [10.26, 10.77, 8.19], [2.56, 7.49, 8.07], [2.57, 12.58, 9.67], [2.56, 8.93, 10.07], [10.26, 10.93, 11.72], [10.26, 7.2, 11.71], [2.56, 10.88, 11.72], [2.57, 9.07, 13.52], [2.57, 12.7, 13.52], [0.01, 7.2, 15.32], [-0.0, 10.85, 15.27], [2.57, 7.25, 15.27], [2.56, 12.65, 17.11], [2.49, 9.07, 17.32], [0.11, 10.87, 19.46], [0.0, 6.99, 18.74], [2.52, 11.01, 18.85], [2.49, 13.75, 20.69], [7.69, 2.23, 6.65], [5.13, 14.38, 7.99], [5.13, 3.52, 8.19], [7.69, 0.23, 8.07], [7.7, 5.33, 9.67], [7.7, 1.68, 10.07], [5.13, 3.67, 11.72], [5.13, 14.46, 11.71], [7.69, 3.62, 11.72], [7.7, 1.81, 13.52], [7.7, 5.44, 13.52], [5.12, 0.02, 15.34], [5.14, 3.62, 15.19], [7.69, 14.51, 15.26], [7.53, 5.36, 17.26], [7.7, 1.79, 17.2], [5.29, 3.26, 19.76], [5.13, 14.36, 18.72], [7.46, 3.55, 18.8], [7.78, 8.52, 20.53], [7.69, 9.48, 6.65], [5.13, 7.12, 7.99], [5.13, 10.77, 8.19], [7.69, 7.49, 8.07], [7.7, 12.58, 9.67], [7.7, 8.93, 10.07], [5.13, 10.93, 11.72], [5.13, 7.2, 11.71], [7.69, 10.88, 11.72], [7.7, 9.07, 13.52], [7.7, 12.7, 13.52], [5.12, 7.29, 15.27], [5.14, 10.86, 15.29], [7.69, 7.25, 15.25], [7.69, 12.48, 17.33], [7.74, 9.06, 17.12], [4.81, 10.83, 19.62], [5.11, 7.4, 18.7], [7.91, 10.55, 18.99], [7.78, 14.33, 20.71], [4.91, 2.57, 33.68], [4.36, 4.79, 32.44], [2.86, 3.04, 30.95], [2.3, 5.26, 29.7], [4.56, 4.8, 26.88], [3.07, 3.09, 25.63], [5.31, 2.7, 24.19], [4.79, 4.89, 22.88], [7.71, 14.44, 33.68], [7.16, 2.15, 32.44], [5.65, 0.4, 30.95], [5.1, 2.62, 29.7], [7.33, 2.17, 26.87], [5.83, 0.44, 25.64], [8.01, 14.49, 24.11], [7.53, 2.27, 22.86], [1.18, 1.25, 33.68], [0.63, 3.47, 32.44], [9.39, 1.72, 30.95], [8.83, 3.94, 29.7], [0.81, 3.47, 26.86], [9.56, 1.74, 25.61], [1.56, 1.31, 24.16], [1.05, 3.52, 22.88], [6.78, 10.48, 33.68], [6.23, 12.7, 32.44], [4.72, 10.96, 30.95], [4.16, 13.18, 29.7], [6.39, 12.76, 26.92], [4.9, 10.99, 25.71], [7.13, 10.49, 24.24], [6.48, 12.63, 22.99], [0.25, 11.8, 33.68], [9.96, 14.02, 32.44], [8.45, 12.28, 30.95], [7.9, 14.5, 29.7], [10.09, 14.06, 26.92], [8.62, 12.32, 25.65], [0.61, 11.88, 24.22], [0.04, 14.08, 22.95], [3.98, 13.12, 33.68], [3.43, 0.83, 32.44], [1.92, 13.6, 30.95], [1.36, 1.3, 29.7], [3.59, 0.87, 26.9], [2.08, 13.64, 25.68], [4.28, 13.2, 24.2], [3.86, 0.97, 22.96], [5.85, 6.53, 33.68], [5.29, 8.75, 32.44], [3.79, 7.0, 30.95], [3.23, 9.22, 29.7], [5.45, 8.77, 26.94], [3.98, 7.02, 25.67], [6.23, 6.62, 24.18], [5.57, 8.83, 22.94], [9.58, 7.85, 33.68], [9.03, 10.07, 32.44], [7.52, 8.32, 30.95], [6.96, 10.54, 29.7], [9.16, 10.11, 26.92], [7.7, 8.32, 25.71], [9.9, 7.94, 24.2], [9.39, 10.17, 22.92], [3.05, 9.17, 33.68], [2.5, 11.39, 32.44], [0.99, 9.64, 30.95], [0.43, 11.86, 29.7], [2.65, 11.42, 26.93], [1.15, 9.66, 25.71], [3.38, 9.23, 24.27], [2.86, 11.4, 22.93], [8.65, 3.89, 33.68], [8.09, 6.11, 32.44], [6.59, 4.36, 30.95], [6.03, 6.58, 29.7], [8.32, 6.11, 26.92], [6.83, 4.41, 25.64], [9.05, 3.96, 24.13], [8.46, 6.17, 22.9], [2.12, 5.21, 33.68], [1.56, 7.43, 32.44], [0.06, 5.68, 30.95], [9.76, 7.9, 29.7], [1.74, 7.43, 26.92], [0.28, 5.7, 25.62], [2.5, 5.31, 24.11], [1.87, 7.59, 22.97]], "largest_force_eV_per_A": 0.072}, "notes_on_the_results": {"warnings": ["Sr₃SnO has few states at its Fermi level, which its faces, strain or doping can therefore move, and it's calculated without spin–orbit coupling. On this k-mesh its slab shows a gap of 0.23 eV, within which that level is unsure, and the standard errors allow half of it.", "The joined cell has rearranged, moving an atom of Sr in Sr₃SnO by 3.1 Å, and another search could end elsewhere.", "The crystals have begun to react or mix, and the values include that. These atoms have lost at least half of their shortest bonds to their own crystal, and are bonded to the other: 2 Sr of Sr₃SnO (from O to Te)."]}, "run_times": ["structure search with the learned potential PET-MAD and D3 (168 atoms): 206 s on 16 vCPUs (AMD EPYC).", "r²SCAN+rVV10 relaxation of a slab in our DFT code, 2 runs (88 to 168 atoms): 212 to 1,473 s each on 16 vCPUs (Intel Xeon).", "r²SCAN+rVV10 single point of a slab in our DFT code (168 atoms): 903 s on 60 vCPUs (Intel Xeon).", "r²SCAN+rVV10 relaxation of a slab in our DFT code (80 atoms): 494 s on 16 vCPUs (Intel Xeon).", "r²SCAN+rVV10 single point of a slab in our DFT code (80 atoms): 1,375 s on 16 vCPUs (Intel Xeon).", "r²SCAN+rVV10 single point of a slab in our DFT code (88 atoms): 716 s on 16 vCPUs (Intel Xeon)."]}